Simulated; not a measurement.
{"step": "CH2C(CH2)NH2* → CH2C(CH2)NH* + H*", "face": "η₂-CuAl(001)", "about": "Part of a network of reactions for the thermal atomic layer deposition of CuAl on itself. The slab was cut from the crystal at rev-vdW-DF2's lattice (a = 12.064, b = 4.085, c = 6.914 Å), and is 11.3 Å thick, with its lowest 70% of atoms held and Al and Cu outermost. That cell is monoclinic, with β = 124.9°. In rev-vdW-DF2 it had the lowest surface energy of 43 endings of 6 low-index faces that aren't polar, each in its smallest cell, at chemical potentials midway between those of the film's equilibria with its two neighbouring solids. In rev-vdW-DF2's tests of this slab with Cl, CO and an adatom, a finer k-mesh than the energies' moved an energy of adsorption by up to 0.02 eV (1.6%), a wider cell (where the site was the same) by 0.01 eV (1.1%), and more held layers by 0.05 eV (3.6%), where the percentages are of those energies' mean size. The film is taken to be this form of the crystal, though it may grow in another, or be amorphous.", "method": "Plane-wave PAW DFT in our DFT code. rev-vdW-DF2 made the structures and vibrations, from starts that learned potentials proposed, and r²SCAN+rVV10, optB88-vdW and RPBE are single points on those structures. optB88-vdW is close kin to rev-vdW-DF2, so their agreement shows little, and RPBE has no dispersion, so it binds large fragments too weakly. A star marks what is adsorbed. Each fragment is alone in its cell on a clean face, where a film that grows is crowded and rough. Energies are electronic, with no zero-point energy unless they say so. The slab is Al60Cu55, with its lowest 80 atoms held, in a cell of 1.23 nm² by 27.5 Å, with a dipole correction. Its k-mesh is 2×2 shifted for structures and 3×3 shifted for energies, which are extrapolated from a Gaussian smearing of 0.2 eV. Each energy had a search for lower electronic states. rev-vdW-DF2's also tested for a magnet, and the other methods have spin only where it found one. Wavenumbers are with the slab held still, so by the reduced mass the stretch of a bond to one of its atoms is too low, by up to about half where that atom is much the lighter. Reactants and products are each at their lowest found, and apart, from runs that aren't among those timed here. Atoms count as bonded within 1.22 times the sum of their covalent radii plus 0.1 Å, and hollows of different stacking aren't told apart.", "search": "The learned potential PET-MAD began 18 scans and 40 guesses with the bonds half made, and refined the lowest, which it also tried at 24 other places. Another learned potential climbed from 32 copies of the lowest tops. DFT tried 2 of the lowest paths, and a lower one may exist. Moves between sites and conformers are taken to be faster than the step. One calculator jumped between all these structures, which is the likely cause of any warning on its trajectory's energy.", "known_errors": ["Against 15 barriers of small molecules on Ru, Rh, Ir and NiAl, derived from measurements (three are those of functionals that match molecular beams, one of them RPBE), the mean absolute error was 0.41 eV (46% of the mean size) in rev-vdW-DF2, 0.50 (55%) in r²SCAN+rVV10, 0.35 (39%) in optB88-vdW and 0.16 (18%) in RPBE. On average rev-vdW-DF2 put the 7 from the gas 0.56 eV (77%) too low, the 5 splittings on the surface 0.29 eV (31%) too low and the 3 recombinations 0.28 eV (22%) too high. In rev-vdW-DF2, 29 differences between them of over 0.2 eV (0.87 on average) were 58% off, and 86% had the right sign. So rev-vdW-DF2 missed our pass mark (0.2 eV and 25%, with differences under 50% off and 85% right in sign). RPBE met it. Trends between faces are barely tested. No measured case had a halogen, a precursor or a large ligand, or was on Mo or a silicide.", "A random 162 steps were searched again on PET-MAD alone, about three times as hard and from another seed. In rev-vdW-DF2 its top was over 0.1 eV lower (about 14% of a typical barrier) in 24, and that much higher in 11. Only 10 of the lower ones were converged saddles that lead to the products, and those were at most 0.5 eV lower.", "As a test of the program alone, VASP made r²SCAN+rVV10 single points on the same structures for 1099 steps of smaller fragments without spin. Its barriers differed from our DFT code's by a mean 0.004 eV (0.6% of their mean size), and by at most 0.03."], "outcome": "The top is a saddle that was converged on DFT's forces, with a negative curvature along its mode. DFT relaxations from its two sides gave the structures before and after it. Those could stop at 0.05 eV/Å, so either may be a shelf and no true minimum.", "top_above_the_reactants_eV": {"rev-vdW-DF2": 1.08, "r²SCAN+rVV10": 1.14, "optB88-vdW": 1.11, "RPBE": 1.23, "range": "0.15 eV, 13% of their mean size (0.06 eV without RPBE)"}, "reaction_energy_eV": {"rev-vdW-DF2": -0.38, "r²SCAN+rVV10": -0.33, "optB88-vdW": -0.5, "RPBE": -0.26, "range": "0.24 eV, 65% of their mean size (0.17 eV without RPBE)", "signs": "agree"}, "rates": {"about": "By transition-state theory, at kT/h over the highest in free energy of the top and the two sides, with no tunnelling, diffusion or count of equivalent paths. Where two fragments meet, a constant is per site, and is to be multiplied by both coverages. The adsorbate's atoms vibrate harmonically on a rigid slab, with imaginary modes and those under 50 cm⁻¹ raised to that, which understates the entropy of what is loosely bound.", "°C": [200, 300, 400], "forward": {"rev-vdW-DF2_zero_point_change_to_the_top_eV": -0.21, "rev-vdW-DF2_prefactor_over_the_top_at_300_°C_per_s": "1.9e+12", "log10_rate_constant_per_s": {"rev-vdW-DF2": [2.9, 4.6, 5.8], "r²SCAN+rVV10": [2.3, 4.1, 5.3], "optB88-vdW": [2.6, 4.3, 5.6], "RPBE": [1.4, 3.3, 4.7], "range": [1.5, 1.3, 1.1], "range_without_RPBE": [0.6, 0.5, 0.5]}}, "backward": {"rev-vdW-DF2_zero_point_change_to_the_top_eV": -0.06, "rev-vdW-DF2_prefactor_over_the_top_at_300_°C_per_s": "8.8e+12", "log10_rate_constant_per_s": {"rev-vdW-DF2": [-2.1, 0.6, 2.5], "r²SCAN+rVV10": [-2.1, 0.6, 2.5], "optB88-vdW": [-3.6, -0.7, 1.4], "RPBE": [-2.2, 0.4, 2.3], "range": [1.5, 1.3, 1.1], "range_without_RPBE": [1.5, 1.3, 1.1]}}}, "in_rev-vdW-DF2": {"apart": {"CH2C(CH2)NH2*": "C to 1 Al (×2)", "CH2C(CH2)NH*": "C to 1 Al (×2); N to 1 Al", "H*": "H to 1 Al"}, "along_the_path": {"before": {"eV_against_the_top_on_the_structures_mesh": -0.95, "parting_N8–H10_Å": 1.02, "bonded": "C to 1 Al (×2); N to 1 Al"}, "top": {"eV_against_the_top_on_the_structures_mesh": 0.0, "parting_N8–H10_Å": 1.42, "bonded": "C to 1 Al (×2); N to 1 Al; H to 1 Al and 1 Cu"}, "after": {"eV_against_the_top_on_the_structures_mesh": -1.05, "parting_N8–H10_Å": 2.82, "bonded": "C to 1 Al (×2); N to 1 Al; H to 1 Al and 1 Cu"}}, "at_the_top": {"bonds_to_the_slab_Å": {"C1–Al(s)": [2.11], "C5–Al(s)": [2.19], "N8–Al(s)": [2.06], "H10–Cu(s)": [1.66], "H10–Al(s)": [2.0]}, "own_bonds_Å": {"C1–C4": 1.43, "C4–C5": 1.43, "C4–N8": 1.41}, "bader_charge_e": -1.34, "bader_charges_e": {"C1": -0.49, "C4": 0.36, "C5": -0.47, "N8": -1.25}, "work_function_eV": {"clean": 4.09, "with_it": 3.68}, "d_band_centre_of_the_bonded_atoms_when_clean_eV": -3.45, "largest_move_of_a_slab_atom_Å": 0.33, "wavenumbers_cm-1": "950i 135 139 193 278 325 351 435 467 563 660 677 736 817 876 910 932 1004 1030 1100 1175 1305 1341 1432 1449 2992 2997 3068 3072 3405", "structure_Å": "C1 0.00 0.00 2.13; H2 1.00 0.14 2.56; H3 -0.69 0.81 2.39; C4 -0.53 -1.31 2.28; C5 0.30 -2.48 2.36; H6 1.31 -2.31 2.74; H7 -0.17 -3.38 2.78; N8 -1.90 -1.50 2.04; H9 -2.38 -2.03 2.77; H10 -1.86 -2.61 1.17; Al(s) 0.34 0.40 0.09; Al(s) 0.51 -3.20 0.30; Al(s) -2.87 -1.15 0.26; Cu(s) -1.94 -3.53 -0.21"}}, "run_times": ["a search for a fragment's poses with the learned potential PET-MAD (125 atoms): 535 s on 16 vCPUs (Intel Xeon).", "a search for a step's saddles with the learned potential PET-MAD (125 atoms): 1,046 s on 16 vCPUs (Intel Xeon).", "rev-vdW-DF2 search for a saddle and its ends in our DFT code, with the learned potential PET-MAD choosing the steps (125 atoms): 1,063 s on 16 vCPUs (AMD EPYC).", "rev-vdW-DF2 relaxation of a slab in our DFT code (115 atoms): 109 s on 16 vCPUs (Intel Xeon).", "rev-vdW-DF2 single point on a slab in our DFT code, with a search for lower electronic states, 3 runs (115 to 125 atoms): 61 to 763 s each on 16 vCPUs (Intel Xeon).", "r²SCAN+rVV10 single point on a slab in our DFT code, with a search for lower electronic states, 2 runs (115 to 125 atoms): 171 to 388 s each on 16 vCPUs (AMD EPYC).", "optB88-vdW single point on a slab in our DFT code, with a search for lower electronic states, 2 runs (115 to 125 atoms): 110 to 266 s each on 16 vCPUs (Intel Xeon).", "RPBE single point on a slab in our DFT code, with a search for lower electronic states, 2 runs (115 to 125 atoms): 43 to 75 s each on 16 vCPUs (AMD EPYC).", "searches for saddles and their ends with a learned potential, and not DFT (125 atoms): 25 s on one shared H100.", "rev-vdW-DF2 force constants of an adsorbate by finite differences in our DFT code, 2 runs (125 atoms): 612 to 2,007 s each on 16 vCPUs (AMD EPYC, Intel Xeon)."]}